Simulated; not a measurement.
{"material": "amorphous SiO₂/largely crystalline HfO₂ with an oxide layer of 50% Ga and 50% Yb", "family": "dipole layers between amorphous silica and largely crystalline hafnia", "design": {"dopant": "Ga", "codopant": "Yb", "share": 50}, "added_cations_1e14_per_cm2": {"Ga": 3.63, "Yb": 3.63}, "method": "Learned potentials made this structure. NEP89 quenched the two films, and PET-MAD relaxed them, and then, with every mass set to 25 u, melted the middle of the stack at 5000 K, held it at 3200 K for 4.5 ps, cooled it to 1400 K in 9 ps and then to 100 K, and relaxed it. r²SCAN in VASP at 420 eV (PAW, Γ point, dipole correction) then relaxed it for up to 12 steps, towards 0.12 eV/Å. Atoms tagged 0 stayed where the potentials put them, and those tagged 2 moved as one body. A threshold shift is the vacuum step of a blank, which is the same stack with a layer of HfO₂, less this stack's. The learned potential is poor for open 4f shells, so it melted Lu in place of Yb, and only the DFT relaxation tells the two apart. There Yb is trivalent, with its 4f electrons held in the core, so their levels are left out of the gap. Our DFT code has no PAW file of Eu, Gd or Yb with 4f in the core, so VASP calculated these cells. The undoped ones are our DFT code's.", "check_against_measurements": "This method missed its check: for six elements, differences between mean shifts were 0.32 V off, where 0.25 was allowed and predicting no change gives 0.44. That supports a large change's direction, and not its size. The other quantities are unchecked. No measured shift was compared for Ga. No measured shift was compared for Yb.", "limits": "There is no silicon channel, gate metal or fixed charge, and the layer was put at the interface by hand. The potentials have no explicit long-range electrostatics. PET-MAD's energies favour large dipoles more than r²SCAN's do, so it probably exaggerates differences between layers. The slab's free faces can set its gap. The melt's height is fixed by an assumed volume for each oxide, which the added thickness mostly repeats.", "note": "This is one small glass. Its step scatters from glass to glass by 0.6 to 1.2 V, depending on the layer, so only the mean of many is a prediction. A state's shares are of its weight inside VASP's PAW spheres, and another division would give other shares.", "zero_of_the_shifts": "The blank only adds HfO₂ to HfO₂, which should shift nothing, yet its vacuum step lies 0.26 ± 0.05 V from that of the stack with no layer, for an unknown cause. So the zero of these shifts is unsure by about that much, and those from the blank were mostly more negative than the measured ones.", "threshold_shift_of_all_cells_V": {"mean": 0.029, "standard_error": 0.077, "cells": 128, "mean_from_the_stack_with_no_layer": 0.294}, "r2SCAN": {"vacuum_step_hafnia_less_silica_eV": -1.762, "slab_gap_eV": 2.834, "highest_filled_state_shares": {"O": 0.92, "Si": 0.0, "Hf": 0.0, "Yb": 0.08, "Ga": 0.0}, "lowest_empty_state_shares": {"O": 0.14, "Si": 0.0, "Hf": 0.86, "Yb": 0.0, "Ga": 0.0}, "threshold_shift_V": -0.06, "largest_force_left_eV_per_angstrom": 0.203, "dopants": {"Ga": {"effective_coordination_number": 4.05, "oxygen_bond_angstrom": 1.87, "share_of_its_oxygens_on_Si": 0.57, "share_of_its_oxygens_on_Hf": 0.43}, "Yb": {"effective_coordination_number": 5.22, "oxygen_bond_angstrom": 2.193, "share_of_its_oxygens_on_Si": 0.6, "share_of_its_oxygens_on_Hf": 0.4}}, "Si_O_Si_bridges": 40, "oxygens_on_one_Si": 16, "O_O_bonds": 0}, "structure_from_the_learned_potentials": {"cell_angstrom": [10.5, 10.5, 29.0], "elements": "O O Si O O O O O O Si Si Si Si O O Si O Si O O O Si Si O O Si O O Si O O O O Si O Si Si O O Si O O O O O O O O Si O O O Si O O O O Si Si Si Si O Si Si O O O O O Si O O Hf O O Hf O Hf Hf O O O Hf Hf O O Hf O Hf O Hf O O O Hf O Hf O O O O O Hf O O O O O O O O O O O O O O O O Hf O O Hf Hf O O O Hf O O Hf Hf O O O Hf O O Hf Hf O Hf Hf Hf O O O O O O Yb Yb Ga O Yb O Ga Yb O Ga O Ga O O", "tags": "11001001010010001110111011101010100111100110100101100101011000010011101021212121212121112222221211111221222211121111211111121122221122221221212211111111111111111111", "positions_angstrom": [[0.116, 1.469, 16.212], [4.426, 8.358, 9.949], [0.344, 5.976, 6.268], [9.718, 9.804, 5.457], [5.829, 4.677, 10.505], [4.152, 6.838, 7.955], [7.251, 0.693, 5.341], [8.218, 4.116, 11.403], [0.529, 8.757, 7.576], [6.172, 2.944, 14.78], [0.458, 9.596, 8.948], [3.5, 6.407, 6.528], [6.976, 8.038, 12.294], [6.832, 5.11, 6.818], [0.654, 3.058, 8.0], [5.507, 4.121, 6.687], [6.99, 10.263, 9.824], [8.332, 10.162, 10.716], [7.954, 5.591, 9.203], [6.113, 8.684, 7.961], [1.996, 2.026, 10.247], [5.612, 3.274, 9.714], [7.312, 5.304, 10.654], [4.323, 5.068, 6.072], [7.118, 6.73, 11.342], [1.216, 8.595, 11.726], [6.708, 1.779, 13.815], [5.189, 3.599, 8.195], [0.707, 2.078, 9.29], [5.562, 2.706, 5.815], [7.426, 7.487, 13.728], [8.28, 10.356, 7.545], [6.9, 4.376, 14.47], [6.818, 10.139, 8.228], [4.544, 0.043, 5.425], [3.3, 1.603, 11.175], [0.089, 2.547, 14.967], [3.823, 0.079, 11.062], [9.516, 9.643, 9.796], [5.759, 1.071, 5.978], [3.595, 9.379, 7.576], [5.513, 8.733, 12.206], [4.507, 2.46, 10.508], [9.48, 6.137, 7.198], [2.996, 1.9, 12.697], [8.721, 3.647, 7.549], [3.735, 7.748, 5.566], [1.416, 9.04, 10.107], [0.486, 8.895, 5.942], [9.864, 2.495, 10.105], [8.118, 9.152, 11.949], [1.92, 6.02, 6.746], [4.563, 8.34, 8.38], [7.094, 2.534, 9.739], [1.916, 9.595, 5.497], [4.094, 7.069, 14.147], [0.292, 7.362, 5.372], [4.118, 9.022, 11.38], [2.816, 7.527, 14.972], [8.717, 0.44, 6.073], [3.476, 9.358, 5.947], [0.119, 4.393, 5.79], [10.071, 3.192, 6.784], [8.393, 2.64, 10.716], [9.642, 1.796, 6.072], [0.574, 0.648, 8.572], [2.827, 8.37, 12.075], [0.609, 9.664, 12.812], [1.362, 7.042, 14.4], [8.234, 5.179, 7.686], [8.354, 1.142, 11.56], [5.866, 0.78, 7.574], [6.691, 5.99, 22.132], [6.763, 6.44, 16.321], [4.942, 7.104, 21.841], [6.64, 7.006, 18.219], [6.69, 4.617, 23.604], [5.072, 4.412, 19.578], [1.444, 3.327, 23.232], [8.318, 8.385, 17.679], [3.193, 4.618, 23.603], [6.683, 5.733, 20.016], [8.443, 8.577, 23.228], [3.257, 1.417, 17.974], [1.445, 9.832, 21.645], [3.244, 0.483, 19.884], [8.506, 4.321, 19.602], [8.403, 5.736, 18.193], [3.191, 5.99, 22.13], [3.192, 9.867, 23.604], [10.192, 0.744, 22.128], [10.192, 4.62, 23.605], [3.192, 2.177, 23.659], [6.692, 7.426, 23.657], [1.444, 9.372, 19.561], [1.444, 4.581, 21.648], [10.112, 7.023, 17.976], [10.205, 5.758, 19.986], [3.264, 8.403, 19.806], [2.905, 6.476, 16.311], [6.731, 8.474, 19.738], [8.44, 4.582, 21.649], [8.443, 3.326, 23.232], [10.064, 8.465, 19.605], [10.192, 2.178, 23.656], [3.191, 7.426, 23.654], [4.942, 1.855, 21.842], [10.192, 7.429, 23.656], [10.192, 3.171, 19.871], [0.942, 5.334, 17.792], [10.165, 0.49, 19.914], [8.441, 9.831, 21.644], [6.746, 0.524, 19.944], [1.706, 2.73, 18.429], [4.591, 3.236, 14.744], [4.932, 8.186, 17.941], [8.442, 7.106, 21.84], [3.122, 5.446, 19.834], [8.648, 3.026, 17.947], [6.654, 1.817, 18.176], [2.855, 1.161, 15.966], [6.76, 3.216, 19.648], [10.297, 1.77, 18.312], [6.692, 0.741, 22.131], [9.859, 3.904, 15.427], [4.587, 2.859, 18.416], [10.192, 9.87, 23.598], [1.443, 8.577, 23.228], [4.942, 9.828, 21.647], [1.444, 1.858, 21.841], [8.4, 9.626, 19.507], [1.263, 4.428, 19.524], [4.943, 4.579, 21.646], [6.693, 2.176, 23.658], [6.693, 9.868, 23.603], [4.943, 8.574, 23.23], [1.478, 0.128, 17.966], [8.442, 1.857, 21.84], [3.192, 0.741, 22.132], [3.343, 6.958, 18.215], [1.442, 7.106, 21.839], [4.98, 9.593, 19.503], [10.191, 5.992, 22.132], [4.943, 3.326, 23.23], [1.483, 7.853, 18.165], [0.2, 7.374, 11.966], [9.748, 6.454, 16.049], [8.426, 0.454, 17.82], [6.644, 2.659, 16.343], [9.869, 1.919, 13.695], [1.048, 5.324, 15.613], [5.913, 6.267, 14.496], [3.113, 2.252, 14.442], [0.002, 9.127, 16.044], [9.984, 8.175, 13.852], [2.789, 9.046, 15.495], [8.804, 9.739, 16.374], [8.173, 4.742, 16.247], [5.009, 5.668, 18.095], [1.505, 10.215, 16.053], [1.572, 3.248, 14.742], [8.321, 0.989, 13.637], [5.115, 0.409, 17.918], [8.379, 9.954, 14.628]]}, "structure_after_r2SCAN": {"cell_angstrom": [10.5, 10.5, 29.0], "elements": "O O Si O O O O O O Si Si Si Si O O Si O Si O O O Si Si O O Si O O Si O O O O Si O Si Si O O Si O O O O O O O O Si O O O Si O O O O Si Si Si Si O Si Si O O O O O Si O O Hf O O Hf O Hf Hf O O O Hf Hf O O Hf O Hf O Hf O O O Hf O Hf O O O O O Hf O O O O O O O O O O O O O O O O Hf O O Hf Hf O O O Hf O O Hf Hf O O O Hf O O Hf Hf O Hf Hf Hf O O O O O O Yb Yb Ga O Yb O Ga Yb O Ga O Ga O O", "tags": "11001001010010001110111011101010100111100110100101100101011000010011101021212121212121112222221211111221222211121111211111121122221122221221212211111111111111111111", "positions_angstrom": [[0.142, 1.613, 16.146], [4.408, 8.406, 9.945], [0.344, 5.976, 6.268], [9.718, 9.804, 5.457], [5.835, 4.689, 10.52], [4.152, 6.838, 7.955], [7.251, 0.693, 5.341], [8.24, 4.15, 11.396], [0.529, 8.757, 7.576], [6.244, 3.131, 14.767], [0.458, 9.596, 8.948], [3.5, 6.407, 6.528], [6.977, 8.077, 12.281], [6.832, 5.11, 6.818], [0.654, 3.058, 8.0], [5.507, 4.121, 6.687], [6.985, 10.293, 9.824], [8.33, 10.2, 10.71], [7.948, 5.608, 9.201], [6.113, 8.684, 7.961], [1.984, 2.023, 10.271], [5.607, 3.288, 9.716], [7.315, 5.328, 10.658], [4.323, 5.068, 6.072], [7.123, 6.748, 11.362], [1.197, 8.595, 11.736], [6.797, 1.953, 13.824], [5.189, 3.599, 8.195], [0.715, 2.081, 9.289], [5.562, 2.706, 5.815], [7.433, 7.58, 13.735], [8.28, 10.356, 7.545], [6.993, 4.56, 14.5], [6.818, 10.139, 8.228], [4.544, 0.043, 5.425], [3.294, 1.644, 11.199], [0.145, 2.738, 14.913], [3.794, 0.107, 11.151], [9.512, 9.683, 9.792], [5.759, 1.071, 5.978], [3.595, 9.379, 7.576], [5.504, 8.733, 12.19], [4.505, 2.463, 10.497], [9.48, 6.137, 7.198], [3.02, 2.022, 12.717], [8.721, 3.647, 7.549], [3.735, 7.748, 5.566], [1.385, 9.003, 10.112], [0.486, 8.895, 5.942], [9.861, 2.508, 10.082], [8.118, 9.181, 11.934], [1.92, 6.02, 6.746], [4.563, 8.34, 8.38], [7.098, 2.564, 9.728], [1.916, 9.595, 5.497], [4.147, 7.467, 14.282], [0.292, 7.362, 5.372], [4.094, 9.04, 11.388], [2.809, 7.797, 15.057], [8.717, 0.44, 6.073], [3.476, 9.358, 5.947], [0.119, 4.393, 5.79], [10.071, 3.192, 6.784], [8.401, 2.681, 10.692], [9.642, 1.796, 6.072], [0.574, 0.648, 8.572], [2.808, 8.346, 12.062], [0.587, 9.695, 12.784], [1.399, 7.273, 14.427], [8.234, 5.179, 7.686], [8.364, 1.187, 11.553], [5.866, 0.78, 7.574], [6.692, 6.282, 22.086], [6.736, 6.629, 16.319], [4.943, 7.396, 21.795], [6.654, 7.301, 18.184], [6.691, 4.909, 23.558], [5.088, 4.723, 19.552], [1.445, 3.618, 23.186], [8.186, 8.718, 17.598], [3.194, 4.91, 23.557], [6.707, 6.046, 19.971], [8.443, 8.869, 23.182], [3.242, 1.741, 18.0], [1.446, 10.124, 21.6], [3.243, 0.801, 19.885], [8.546, 4.703, 19.54], [8.485, 6.158, 18.151], [3.192, 6.282, 22.084], [3.192, 10.159, 23.558], [10.193, 1.036, 22.082], [10.193, 4.912, 23.559], [3.193, 2.468, 23.613], [6.693, 7.718, 23.611], [1.426, 9.636, 19.548], [1.444, 4.873, 21.603], [10.112, 7.511, 17.674], [10.202, 6.036, 20.029], [3.279, 8.724, 19.786], [2.889, 6.687, 16.35], [6.731, 8.787, 19.721], [8.441, 4.874, 21.604], [8.443, 3.618, 23.186], [10.024, 8.795, 19.46], [10.193, 2.47, 23.61], [3.192, 7.718, 23.609], [4.943, 2.147, 21.796], [10.193, 7.721, 23.61], [10.196, 3.492, 19.833], [0.767, 5.654, 17.716], [10.13, 0.818, 19.897], [8.441, 10.123, 21.598], [6.74, 0.838, 19.924], [1.688, 3.08, 18.365], [4.664, 3.464, 14.658], [4.952, 8.496, 17.922], [8.442, 7.398, 21.795], [3.106, 5.756, 19.79], [8.684, 3.395, 17.899], [6.615, 2.118, 18.181], [2.882, 1.424, 16.013], [6.785, 3.569, 19.575], [10.29, 2.106, 18.321], [6.693, 1.033, 22.086], [9.906, 4.06, 15.446], [4.575, 3.171, 18.42], [10.192, 10.162, 23.552], [1.444, 8.869, 23.182], [4.943, 10.12, 21.601], [1.444, 2.15, 21.796], [8.377, 9.937, 19.473], [1.221, 4.802, 19.454], [4.944, 4.871, 21.601], [6.694, 2.468, 23.612], [6.694, 10.16, 23.557], [4.944, 8.866, 23.185], [1.468, 0.451, 18.028], [8.443, 2.149, 21.795], [3.193, 1.033, 22.087], [3.377, 7.277, 18.219], [1.443, 7.398, 21.794], [4.983, 9.889, 19.476], [10.192, 6.284, 22.087], [4.944, 3.617, 23.184], [1.506, 8.098, 18.208], [0.159, 7.387, 12.01], [9.718, 6.696, 15.822], [8.425, 0.79, 17.808], [6.63, 2.821, 16.34], [9.944, 2.125, 13.622], [1.081, 5.506, 15.575], [5.86, 6.407, 14.516], [3.178, 2.446, 14.443], [-0.043, 9.268, 16.375], [9.924, 8.211, 13.83], [2.695, 9.285, 15.657], [8.773, 10.067, 16.365], [8.252, 5.026, 16.23], [5.006, 5.983, 18.091], [1.444, 10.498, 16.159], [1.622, 3.455, 14.71], [8.408, 1.163, 13.565], [5.088, 0.72, 17.934], [8.548, 10.142, 14.582]]}, "run_times": ["melt and quench of 2 cells with the learned potential PET-MAD, 64 runs (164 atoms): 2,583 to 5,877 s each on 4 vCPUs (AMD EPYC, Intel Xeon).", "r²SCAN relaxation in VASP, 128 runs (164 atoms): 961 to 6,635 s each on 16 vCPUs (AMD EPYC, Intel Xeon).", "HSE06 single point in VASP, 4 runs (164 atoms): 1,147 to 1,885 s each on 16 vCPUs (AMD EPYC, Intel Xeon)."]}